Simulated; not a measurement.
{"formula": "La2CrIr3As4", "space_group": "P-4m2", "property": "Bader charges", "method": {"name": "r²SCAN, with Bader's analysis of the density", "program": "our DFT code", "known_error": "In our tests on over 100 crystals, our DFT code's and VASP's mean charges of an element differed by 0.01 e in the median, and by about 0.3 e at most, in perchlorates, where our DFT code's match a calculation with all the electrons."}, "notes": ["Sites are numbered by element in the order of the structure's list, and are given only where an element's atoms differ by 0.05 e or more.", "A Bader charge is not an oxidation state: in a salt it's usually smaller, and in an alloy it also counts how the atoms share the space.", "Our own script averages the atoms' charges, and gives any maximum of the density on a bond between two like atoms of a non-metal or metalloid to those atoms.", "Electrons between the atoms, as in an electride, count as an atom's unless the density has a maximum there.", "The values leave out spin–orbit coupling.", "The remaining notes are on the crystal's structure and ground state.", "r²SCAN puts the magnetic metals Cr, Fe and Co too low in energy beside many of their compounds, so one that has been made can seem unstable, most of all where that element is among its competing phases.", "r²SCAN can give a metal moments that are too large, or that the real one lacks, and can choose the wrong order."], "values": {"mean_charges_e": {"La": 1.6, "Cr": 0.79, "Ir": -0.87, "As": -0.34}, "charges_of_unlike_sites_e": {"Ir1": -0.92, "Ir2": -0.85, "As1": -0.03, "As2": -0.03, "As3": -0.65}, "mean_basin_volumes_Å3": {"La": 20.7, "Cr": 13.0, "Ir": 21.3, "As": 17.9}}, "structure": {"cell": {"a": 4.339, "c": 10.087}, "sites": [["La", "2g", 0, 0.5, 0.2588], ["Cr", "1a", 0, 0, 0], ["Ir", "1b", 0.5, 0.5, 0], ["Ir", "2g", 0, 0.5, 0.6137], ["As", "1c", 0.5, 0.5, 0.5], ["As", "1d", 0, 0, 0.5], ["As", "2g", 0, 0.5, 0.862]], "relaxed_in": "r²SCAN", "starting_structure": "a calculated one from the Alexandria database"}, "ground_state": {"method": "r²SCAN", "program": "our DFT code", "energy_above_hull_meV_per_atom": 82, "magnetic_order": "antiferromagnetic"}, "run_times": {"this_property": ["Our DFT code, r²SCAN single point with Bader charges (20 atoms, 256 k-points, spin-polarised): 85 s on 16 vCPUs (Intel Xeon)."]}}